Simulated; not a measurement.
{"formula": "Sr2MgPt4Zn3", "space_group": "P-4m2", "property": "orbital make-up of the electronic states", "method": {"name": "r²SCAN, with Löwdin's projections of the states", "program": "our DFT code", "known_error": "In our tests on 61 crystals, our DFT code and VASP agreed within 0.05 eV on a centre and 1 point on a share nine times in ten, but another choice of orbitals often changes a share by 10 to 60% of itself, and typically moves a centre by 0.1 eV, or by 0.3 for an early metal's d and 0.7 for a metal's p."}, "notes": ["Our DFT code projects the states on free atoms' orbitals, made orthogonal by Löwdin's method, and our own script averages over energy, so counts and shares are approximate.", "A shell's centre is the mean energy of the middle 80% of its filled states, over all its element's atoms, and its marks are the means around their 10% and 90% points. Its count includes its share of the bonds, so a formally empty shell has one too.", "In our tests against measurement (in arXiv:1505.05245 and arXiv:2007.11150), r²SCAN put the d states of Zn and Cd 1.6 to 3.2 eV too high.", "Energies are from the Fermi level, and states are counted down to −12 eV, or −17 for Zn 3d. A shell may have gaps between its marks, so its centre is a mean and needn't be a level. Weight in a distant band can pull a mark far out, and the centre too.", "Densities of states are of both spins, and are converged to about 5%, except beside narrow peaks and in dips. Those at the Fermi level are averaged over about 0.1 eV, so beside a steep edge they take in its tail.", "The empty d shell of Sr is projected on for the shares, and not for the counts.", "The d shell of Sr is wide enough to take in part of the neighbours' states, so its weight at the Fermi level can be too high.", "These states are calculated without spin–orbit coupling, which would split Pt 5d."], "caution": "Some of these results are doubtful; see the notes after them.", "values": {"filled_shells": {"Pt 5d": {"electrons_per_atom": 9.4, "centre_eV": -3.11, "lower_mark_eV": -4.8, "upper_mark_eV": -2.0}, "Zn 3d": {"electrons_per_atom": 10.0, "centre_eV": -7.26, "lower_mark_eV": -7.4, "upper_mark_eV": -6.7}}, "states_at_the_fermi_level_per_eV_per_atom": 0.34, "mean_states_per_eV_per_atom_in_ranges_from_the_fermi_level": {"−1.5 to 0 eV": 0.31, "−0.3 to 0 eV": 0.25, "0 to 0.3 eV": 0.31, "0 to 1.5 eV": 0.43}, "shares_at_the_fermi_level_percent": {"Sr 4d": 22, "Pt 5d": 18, "Zn 3d": 1, "the rest": 60}, "states_at_the_fermi_level_per_eV_per_atom_of_its_element": {"Sr 4d": 0.37, "Pt 5d": 0.15, "Zn 3d": 0.008}}, "structure": {"cell": {"a": 4.265, "c": 10.866}, "sites": [["Sr", "2g", 0, 0.5, 0.2615], ["Mg", "1a", 0, 0, 0], ["Pt", "1c", 0.5, 0.5, 0.5], ["Pt", "1d", 0, 0, 0.5], ["Pt", "2g", 0, 0.5, 0.86], ["Zn", "1b", 0.5, 0.5, 0], ["Zn", "2g", 0, 0.5, 0.627]], "relaxed_in": "r²SCAN", "starting_structure": "a calculated one from the Alexandria database"}, "ground_state": {"method": "r²SCAN", "program": "our DFT code", "energy_above_hull_meV_per_atom": 16, "magnetic_order": "none"}, "notes_on_the_results": {"notes": ["Within 1.5 eV of the Fermi level the density of states, per eV and atom and averaged over about 0.1 eV, is highest (0.54) at +0.85 eV. Within 1.5 eV of the Fermi level it is lowest (0.18) at −0.30 eV.", "The rest of the states lies in shells that aren't named, such as most elements' outer s, or in no orbital, as between the atoms. At the Fermi level it is so large that the named shells are a poor description. Most metals' empty p shells aren't projected on, so their neighbours' counts and shares take in part of that weight."]}, "run_times": {"this_property": ["Our DFT code, r²SCAN single point with density of states, 2 runs (10 atoms, 256 k-points, 1,536-point k-mesh for the density of states): 31 to 36 s each on 16 vCPUs (AMD EPYC).", "Of these, the runs added for the analysis of the shells (methods run: r²SCAN) used 9.6 vCPU-minutes.", "Of these, the runs added for the analysis of the Fermi level (methods run: r²SCAN) used 8.3 vCPU-minutes.", "A calculation may also rest on runs that weren't added for it."]}}